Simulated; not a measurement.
{"formula": "Rb2Ag2ZrSe2S2", "space_group": "C2", "property": "band gap", "method": {"name": "HSE06, without phonons or spin–orbit coupling, but for the values that name the coupling", "program": "dft", "known_error": "In our tests on nine compounds of Cu with an early transition metal, HSE06 was usually too wide, by 0.3 eV on average, and in two such oxides of Ag it was within 0.25."}, "notes": ["Coordinates of k are in the reciprocal axes of the conventional cell."], "values": {"band_gap_eV": 2.76, "gap_type": "indirect", "valence_top_at": "zone-boundary point k = (0.5, 0.5, −0.5)", "conduction_bottom_at": "Γ", "least_direct_gap_eV": 3.18, "least_direct_gap_at": "zone-boundary point k = (0, 0, 0.5)", "band_gap_with_spin_orbit_eV": 2.75}, "structure": {"cell": {"a": 6.116, "b": 13.592, "c": 6.098, "beta": 91.16}, "sites": [["Rb", "4c", 0.2544, 0, 0.2669], ["Ag", "2a", 0, 0.7403, 0], ["Ag", "2b", 0, 0.2419, 0.5], ["Zr", "2a", 0, 0.244, 0], ["Se", "4c", 0.2421, 0.3551, 0.2399], ["S", "4c", 0.2226, 0.1376, 0.7771]], "relaxed_in": "r²SCAN+rVV10", "starting_structure": "a calculated one from the Open Quantum Materials Database"}, "ground_state": {"method": "r²SCAN+rVV10", "program": "dft", "energy_above_hull_meV_per_atom": 33, "band_gap_eV": 2.23, "magnetic_order": "none"}, "notes_on_the_results": {"notes": ["The gap with spin–orbit coupling is HSE06's, less the 0.01 eV that the coupling takes from the gap in r²SCAN on this structure."]}, "run_times": {"this_property": ["HSE06 single point with band energies (9 atoms, 36 k-points, bands at 4 k-points): 28 s on 16 vCPUs (Intel Xeon).", "r²SCAN single point, 2 runs (9 atoms): 17 s (36 k-points) and 30 s (144 k-points) on 4 vCPUs (Intel Xeon).", "r²SCAN single point with band energies, 2 runs (9 atoms, 36 k-points): 26 s (bands at 42 k-points) and 38 s (bands at 91 k-points) on 4 vCPUs (Intel Xeon).", "r²SCAN+SOC single point with band energies (9 atoms, 36 k-points, with a search for the band edges over many further k-points): 51 s on 16 vCPUs (Intel Xeon).", "Together these used 28 vCPU-minutes.", "Of these, the runs added for a study of the band edges with spin–orbit coupling (methods run: r²SCAN, r²SCAN+SOC) used 21 vCPU-minutes.", "A calculation may also rest on runs that weren't added for it."]}}